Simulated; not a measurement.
{"formula": "Mg3Ag4Al2", "space_group": "C2/m", "property": "orbital make-up of the electronic states", "method": {"name": "r²SCAN, with Löwdin's projections of the states", "program": "our DFT code", "known_error": "In our tests on 61 crystals, our DFT code and VASP agreed within 0.05 eV on a centre and 1 point on a share nine times in ten, but another choice of orbitals often changes a share by 10 to 60% of itself, and typically moves a centre by 0.1 eV, or by 0.3 for an early metal's d and 0.7 for a metal's p."}, "notes": ["Our DFT code projects the states on free atoms' orbitals, made orthogonal by Löwdin's method, and our own script averages over energy, so counts and shares are approximate.", "A shell's centre is the mean energy of the middle 80% of its filled states, over all its element's atoms, and its marks are the means around their 10% and 90% points. Its count includes its share of the bonds, so a formally empty shell has one too.", "Energies are from the Fermi level, and states are counted down to −12 eV, or −17 for Al 3p. A shell may have gaps between its marks, so its centre is a mean and needn't be a level. Weight in a distant band can pull a mark far out, and the centre too.", "Densities of states are of both spins, and are converged to about 5%, except beside narrow peaks and in dips. Those at the Fermi level are averaged over about 0.1 eV, so beside a steep edge they take in its tail."], "caution": "Some of these results are doubtful; see the notes after them.", "structure": {"cell": {"a": 10.078, "b": 4.546, "c": 8.486, "beta": 124.12}, "sites": [["Mg", "2a", 0, 0, 0], ["Mg", "4i", 0.3388, 0, 0.3241], ["Ag", "4i", 0.0552, 0, 0.3814], ["Ag", "4i", 0.2951, 0, 0.9475], ["Al", "4i", 0.3726, 0, 0.7029]], "relaxed_in": "r²SCAN", "starting_structure": "a calculated one from the Alexandria database"}, "values": {"filled_shells": {"Ag 4d": {"electrons_per_atom": 9.8, "centre_eV": -5.61, "lower_mark_eV": -6.4, "upper_mark_eV": -4.6}, "Al 3p": {"electrons_per_atom": 3.1, "centre_eV": -3.2, "lower_mark_eV": -6.5, "upper_mark_eV": -0.6}}, "states_at_the_fermi_level_per_eV_per_atom": 0.25, "mean_states_per_eV_per_atom_in_ranges_from_the_fermi_level": {"−1.5 to 0 eV": 0.28, "−0.3 to 0 eV": 0.27, "0 to 0.3 eV": 0.25, "0 to 1.5 eV": 0.29}, "shares_at_the_fermi_level_percent": {"Al 3p": 38, "Ag 4d": 7, "the rest": 56}, "states_at_the_fermi_level_per_eV_per_atom_of_its_element": {"Ag 4d": 0.038, "Al 3p": 0.42}}, "ground_state": {"method": "r²SCAN", "program": "our DFT code", "energy_above_hull_meV_per_atom": 62, "magnetic_order": "none"}, "notes_on_the_results": {"notes": ["Within 1.5 eV of the Fermi level the density of states, per eV and atom and averaged over about 0.1 eV, is highest (0.38) at +1.35 eV. Within 1.5 eV of the Fermi level it is lowest (0.25) at −0.75 eV.", "The rest of the states lies in shells that aren't named, such as most elements' outer s, or in no orbital, as between the atoms. At the Fermi level it is so large that the named shells are a poor description. Most metals' empty p shells aren't projected on, so their neighbours' counts and shares take in part of that weight.", "The remaining notes are on the crystal's structure and ground state.", "Another structure of this formula, one from Alexandria in space group C2/m too but with its atoms arranged differently, lies 31 meV per atom below the crystal."]}, "run_times": {"this_property": ["Our DFT code, r²SCAN single point with density of states (9 atoms, 9×9×9 k-mesh, 17×17×17 k-mesh for the density of states): 55 s on 16 vCPUs (AMD EPYC)."]}}